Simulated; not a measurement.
{"formula": "Se2S", "space_group": "P1", "property": "band gap under pressure", "method": {"name": "r²SCAN+rVV10, from cells of slightly less and more volume with the shape and atoms relaxed, at 0 K", "program": "dft", "known_error": "In our tests of r²SCAN on nine mostly stiff crystals without moments, the gap's dE/d ln V was on average 1.0 eV from the measured one and its dE/dP 7 meV per GPa, though a soft crystal's error per GPa can be many times that."}, "notes": ["Its molecules, chains or layers are only weakly bound to one another, so the modulus, and any slope per GPa, is rough.", "The remaining notes are on the crystal's structure and ground state.", "The gap in r²SCAN+rVV10 is typically 20 to 30% too narrow, by our tests."], "caution": "The crystal's structure or ground state is in some doubt; see the notes after the results.", "structure": {"cell": {"a": 5.68, "b": 5.726, "c": 5.584, "alpha": 81.74, "beta": 88.68, "gamma": 78.94}, "sites": [["Se", "1a", 0, 0, 0], ["Se", "1a", 0.0288, 0.5848, 0.1151], ["Se", "1a", 0.4522, 1.001, 0.5598], ["Se", "1a", 0.631, 0.5391, 0.1909], ["S", "1a", 0.0604, 0.0471, 0.6067], ["S", "1a", 0.5773, 0.6106, 0.5678]], "relaxed_in": "r²SCAN+rVV10", "starting_structure": "a calculated one from the Alexandria database"}, "values": {"gap_slope_with_pressure_meV_per_GPa": -184, "gap_slope_with_log_volume_eV": 2.01, "least_direct_gap_slope_with_log_volume_eV": 1.91, "hydrostatic_bulk_modulus_GPa": 10.9}, "ground_state": {"method": "r²SCAN+rVV10", "program": "dft", "energy_above_hull_meV_per_atom": 59, "band_gap_eV": 1.4, "magnetic_order": "none"}, "notes_on_the_results": {"notes": ["With 2% less and more volume (steps of 0.02 in ln V), and the shape and atoms relaxed, the pressure changes by +0.24 and −0.20 GPa, which is a bulk modulus of 10.9 GPa. Each 1% of volume changes a by 0.35%, b by 0.36% and c by 0.38%, and the angles too.", "The r²SCAN+rVV10 gap changes by −41 meV when squeezed and by +40 meV when stretched, so dE/d ln V is 2.01 eV and dE/dP is −184.1 meV per GPa.", "The least direct gap changes by −39 meV when squeezed and by +38 meV when stretched, so its dE/d ln V is 1.91 eV and its dE/dP is −175.3 meV per GPa.", "The remaining notes are on the crystal's structure and ground state.", "The crystal's relaxation moved far from the starting structure.", "Another structure of this formula, one built by analogy with a form of TeSe₂, in space group C2, lies 24 meV per atom below the crystal."]}, "run_times": {"this_property": ["r²SCAN+rVV10 relaxation in a fixed cell, 11 runs (6 atoms, 240 k-points): from 16 s (1 step) to 53 s (7 steps) on 16 vCPUs, summing to 6.4 min.", "r²SCAN+rVV10 single point with band energies (6 atoms, 60 k-points, bands at 111 k-points): 18 s on 4 vCPUs (AMD EPYC).", "r²SCAN+rVV10 single point with band energies, 2 runs (6 atoms, 60 k-points): 10 s (bands at 116 k-points) and 12 s (bands at 111 k-points) on 16 vCPUs (AMD EPYC).", "Together these used 1.8 vCPU-hours."]}}